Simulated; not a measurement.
{"formula": "YB3O6", "space_group": "Ibam", "property": "point defect", "of": {"defect": "interstitial H"}, "method": {"name": "r²SCAN supercell at one k-point, searched from several starting structures in PBEsol, corrected for its size, and set against HSE06's band edges", "program": "VASP 6.6.1, with our DFT code for the band edges and the permittivity, and pydefect 0.10.1 for the correction", "known_error": "Hydrogen's levels were 0.07 eV from measured ones on average in eight semiconductors, though in wide gaps it came out deep where a shallow state is also seen; formation energies were 0.5 eV off for Schottky and Frenkel pairs, nearly all in halides, and a like calculation of neutral oxygen vacancies was 0.8 eV off."}, "notes": ["Charges from +1 to −3 were calculated, in a supercell of 80 atoms whose images lie 9.8 Å apart. There, at one mean-value k-point, away from Γ, VASP relaxed 17 defect structures with PBEsol, and then, with r²SCAN, the best at each charge that the defect held. A relaxation stops, often at its first step in the second functional, once it is predicted to gain under 4 meV more in the first or 8 meV in the second, and that gain is counted. One that runs out of steps may have up to 50 meV left. The size correction (after Kumagai and Oba) uses a static permittivity of 7.4 to 8.9 by axis.", "A charge more negative than −1 would be unusual for this defect, and isn't counted. Its last electrons may be trapped on the host's atoms beside it. Whether a charge more negative than −1 is stable isn't known, since that turns on an energy that this method can't give.", "Only its likeliest places were calculated, so a lower one may have been missed. Only the nearest neighbours are listed, so longer bonds may be left out. HSE06 often makes so wide a gap too narrow, by a few tenths of an eV or, in the widest, by over 2 eV, so levels may lie further from one edge or both than is given, and one just inside the true gap may be missed. The edges' error also passes into the formation energies of charged states, and of those with a shallow or localised carrier.", "The remaining notes are on the crystal's structure and ground state.", "The gap in r²SCAN is typically 20 to 30% too narrow, by our tests."], "caution": "Some of these results are doubtful; see the notes after them.", "structure": {"cell": {"a": 6.062, "b": 8.327, "c": 7.759}, "sites": [["Y", "4a", 0, 0, 0.25], ["B", "4b", 0.5, 0, 0.25], ["B", "8j", 0.1199, 0.3142, 0], ["O", "8j", 0.0664, 0.1588, 0], ["O", "16k", 0.1529, 0.3997, 0.1519]], "relaxed_in": "r²SCAN", "starting_structure": "a calculated one from the Materials Project"}, "values": {"host_band_gap_eV": 6.93, "stable_charges": [1, -1], "further_charges_may_be_stable": true, "transition_levels": [{"charges": "+1/-1", "above_valence_band_eV": 3.52, "below_conduction_band_eV": 3.41}], "formation_energy_with_fermi_level_at_valence_band_top_eV": {"+1": -1.5, "-1": 5.53}, "formation_energy_with_fermi_level_in_mid_gap_eV": 1.96, "growth_for_these_energies": {"favours_the_defect": "most", "chemical_potentials_from_elements_at_0_K_eV": {"H": -0.71}, "in_equilibrium_with": ["H₂ gas at 1000 K and 1 bar"]}}, "ground_state": {"method": "r²SCAN", "program": "our DFT code", "energy_above_hull_meV_per_atom": 0, "magnetic_order": "none"}, "notes_on_the_results": {"notes": ["Aligned by the mean electrostatic potential, HSE06's valence-band top lies 0.90 eV below r²SCAN's, and its conduction-band bottom 0.40 eV above r²SCAN's, whose gap is 5.63 eV with the supercell's settings. Unless it is said below, a deep level stays put while those edges move, so its depth changes by that edge's shift.", "The level (+1/−1) takes more than one electron at once (negative U), and there the charge 0 lies 1.23 eV higher.", "At a charge of +1, it has 1 O at 0.98 Å. At a charge of −1, it has 1 B at 1.24 Å, and one O atom has moved 0.7 Å away from it. At a charge of −3, it has 1 B at 1.26 Å, and one O atom has moved 0.8 Å away from it.", "These numbers aren't settled, and are only for information. With the Fermi level at the valence-band top, the formation energy came out at 12.09 eV at a charge of −2 and 17.41 eV at −3. Counted from the valence-band top, the runs put the level (−1/−3) at 5.94 eV.", "With the Fermi level at the valence-band top, the formation energy is 3.25 eV at a charge of 0. By these runs that charge is never stable.", "H₂ is taken as no richer than at 1000 K and 1 bar, and all else is at 0 K. Steam and hydrogen's other gaseous compounds are counted only as solids at 0 K, so in a crystal that hydrogen reduces easily the true formation energy is higher. With the Fermi level less than 1.50 eV above the valence-band top, or less than 1.40 eV below the conduction-band bottom, its energy is below zero, so it would form until it had pushed the Fermi level back.", "Another form of this crystal is 1 meV per atom lower, so this one may be unstable to a distortion that this supercell can't hold.", "The remaining notes are on the crystal's structure and ground state.", "The crystal's relaxation began in space group C2/c with 20 atoms in the primitive cell, and ended within 0.03 Å of the higher symmetry of space group Ibam."]}, "run_times": {"this_property": ["Our DFT code, r²SCAN single point (20 atoms, 45 k-points): 13 s on 4 vCPUs (Intel Xeon).", "Our DFT code, r²SCAN single point (20 atoms, 6×6×6 k-mesh): 7 s on 16 vCPUs (AMD EPYC).", "Our DFT code, HSE06 single point with band energies (20 atoms, 3×3×3 k-mesh, bands at 1 k-point): 21 s on 16 vCPUs (AMD EPYC).", "Our DFT code, r²SCAN single point with band energies (20 atoms, 100 k-points, bands at 4 k-points): 10 s on 4 vCPUs (Intel Xeon).", "Our DFT code, r²SCAN DFPT Γ-point phonons, permittivity and Born charges with their ground state (20 atoms, 45 k-points, further k-points of its own for the field's response): 19 s on 16 vCPUs (AMD EPYC).", "pydefect, finite-size charge corrections, 19 runs: 2 to 3 s each on 4 vCPUs (AMD EPYC), summing to 47 s.", "Its runs, timed or not, include those on the perfect crystal, and any on an element, but not those behind its hull of competing phases."]}}